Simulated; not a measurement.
{"series": "Splitting the dimer of Al(NMe2)Z2, in the gas", "what_changes": "the ligand Z", "about": "These values are gathered from the members' own records, and the series may have further members that aren't given here. A pair of members is compared in the methods that have both. The methods disagree on it if two put it in opposite orders, each by more than any stated margin, and it's otherwise too close to tell if one is within that margin. Signs are counted likewise. A percentage is null where the mean size is within the margin. Agreement between methods doesn't show that they're right.", "quantities": [{"quantity": "the reaction's enthalpy at 298 K, in kJ/mol", "methods_and_checks": ["Single points, in Gaussian bases, on PBE0-D3(BJ) structures, with shared vibrational and spin–orbit terms. CCSD(T) is in a triple-zeta basis, with MP2's correction to quadruple zeta. A member may never have been made. The check that follows covers only the members that are marked as within it. On 20 measured enthalpies of splitting dimers (halides of Li, Na, K, Al, Ga, In, Sn and Fe, and Al2Me6), ωB97M-V is off by a mean of 5 kJ/mol (3.1%), and passes the marks that were set beforehand."], "members": [{"member": "AlH2(NMe2) (Z = H)", "note": "The dimer is bridged by 2 NMe2.", "ωB97M-V": 228.9, "PBE0-D3(BJ)": 230.1, "r²SCAN-D4": 227.6, "ωB97M(2)": 227.3, "CCSD(T)": 229.3}, {"member": "AlMe2(NMe2) (Z = Me)", "note": "The dimer is bridged by 2 NMe2.", "ωB97M-V": 231.2, "PBE0-D3(BJ)": 229.7, "r²SCAN-D4": 227.8, "ωB97M(2)": 228.4, "CCSD(T)": 231.5}, {"member": "AlCl2(NMe2) (Z = Cl)", "note": "The dimer is bridged by 2 NMe2.", "ωB97M-V": 277.0, "PBE0-D3(BJ)": 276.2, "r²SCAN-D4": 270.3, "ωB97M(2)": 276.0, "CCSD(T)": 275.3}], "agreement": {"margin": 4.0, "all methods": {"on_each_member's_sign": {"agree": 3, "disagree": 0}, "on_each_pair's_order": {"agree": 2, "disagree": 0, "too_close_to_tell": 1}}, "PBE0-D3(BJ) against ωB97M-V": {"on_each_member's_sign": {"agree": 3, "disagree": 0}, "on_each_pair's_order": {"agree": 2, "disagree": 0, "too_close_to_tell": 1}, "mean_difference": -0.367, "mean_absolute_difference_as_percent_of_the_mean_size": 0.5, "mean_absolute_difference_in_changes_between_members_as_percent_of_their_mean_size": 5.6}, "r²SCAN-D4 against ωB97M-V": {"on_each_member's_sign": {"agree": 3, "disagree": 0}, "on_each_pair's_order": {"agree": 2, "disagree": 0, "too_close_to_tell": 1}, "mean_difference": -3.8, "mean_absolute_difference_as_percent_of_the_mean_size": 1.5, "mean_absolute_difference_in_changes_between_members_as_percent_of_their_mean_size": 11.2}, "ωB97M(2) against ωB97M-V": {"on_each_member's_sign": {"agree": 3, "disagree": 0}, "on_each_pair's_order": {"agree": 2, "disagree": 0, "too_close_to_tell": 1}, "mean_difference": -1.8, "mean_absolute_difference_as_percent_of_the_mean_size": 0.7, "mean_absolute_difference_in_changes_between_members_as_percent_of_their_mean_size": 3.7}, "CCSD(T) against ωB97M-V": {"on_each_member's_sign": {"agree": 3, "disagree": 0}, "on_each_pair's_order": {"agree": 2, "disagree": 0, "too_close_to_tell": 1}, "mean_difference": -0.333, "mean_absolute_difference_as_percent_of_the_mean_size": 0.3, "mean_absolute_difference_in_changes_between_members_as_percent_of_their_mean_size": 4.4}}}]}